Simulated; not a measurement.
{"formula": "InS", "space_group": "R3m", "property": "point defect", "of": {"defect": "As on S's site", "site": ["S", "3a", 0, 0, 0.4959]}, "method": {"name": "HSE06 supercell at one k-point, with the atoms held where r²SCAN+rVV10 left them after a search in PBEsol, and corrected for its size", "program": "VASP 6.6.1, with our DFT code for the band gap and the permittivities, and pydefect 0.10.1 for the correction"}, "notes": ["Only the nearest neighbours are listed, so longer bonds may be left out.", "The remaining notes are on the crystal's structure and ground state.", "The gap in r²SCAN+rVV10 is typically 20 to 30% too narrow, by our tests."], "caution": "Some of these results are doubtful; see the notes after them.", "values": {"host_band_gap_eV": 1.66, "stable_charges": [0, -1], "transition_levels": [{"charges": "0/-1", "above_valence_band_eV": null, "below_conduction_band_eV": null}]}, "structure": {"cell": {"a": 3.869, "c": 24.354}, "sites": [["In", "3a", 0, 0, 0], ["In", "3a", 0, 0, 0.1146], ["S", "3a", 0, 0, 0.2853], ["S", "3a", 0, 0, 0.4959]], "relaxed_in": "r²SCAN+rVV10", "starting_structure": "a calculated one from the Open Quantum Materials Database"}, "ground_state": {"method": "r²SCAN+rVV10", "program": "our DFT code", "energy_above_hull_meV_per_atom": 14, "magnetic_order": "none"}, "notes_on_the_results": {"notes": ["Charges from +1 to −1 were calculated, in a supercell of 48 atoms whose images lie 11.4 Å apart. There, at one mean-value k-point, away from Γ, VASP relaxed nine defect structures with PBEsol, and then, with r²SCAN+rVV10, the best at each charge that the defect held. A relaxation stops, often at its first step in the second functional, once it is predicted to gain under 4 meV more in the first or 8 meV in the second, and that gain is counted. One that runs out of steps may have up to 50 meV left. The size correction (after Kumagai and Oba) uses a static permittivity of 6.7 to 9.8 by axis. Of two sites it is on the one that is lowest at a charge of −1, by 0.00 eV in PBEsol. Its other charges were started only there, and on another site its levels may differ.", "VASP then ran HSE06 on three of the defect's structures and on the perfect cell, with the atoms held. Those are the states that were stable in r²SCAN or might become so, and the hybrid hasn't tested any other charge. The valence-band top is the perfect cell's highest level, moved by r²SCAN's step from its k-point to the true top, and the gap of 1.7 eV is HSE06's by our DFT code.", "A carrier is widely spread in the hybrid. In so small a cell its exchange with itself and the size correction then make its level too deep, so that isn't settled. In our tests such acceptors came out 0.15 to 0.35 eV deeper than measured.", "A charge of +1 isn't counted, since its last carriers are probably the band's own, which only so small a cell holds near the defect.", "As the Fermi level rises through the gap, the defect's charge seems to go from +1 to 0, then −1. (+1/0) isn't settled, and came out 0.02 eV above the valence-band top and 1.64 eV below the conduction-band bottom. (0/−1) isn't settled, and came out 0.54 eV above the valence-band top and 1.12 eV below the conduction-band bottom.", "Counting from the valence-band top, the study from r²SCAN+rVV10's energies, in the same gap, has (0/−1) at 0.32 eV.", "At a charge of −1, it has 3 In at 2.58 Å, where S had 3 In at 2.52 Å, and lies 0.4 Å off the site. At a charge of 0, with one unpaired electron, it has 3 In at 2.58 Å, where S had 3 In at 2.52 Å, and lies 0.3 Å off the site. At a charge of +1, it has 3 In at 2.58 Å, where S had 3 In at 2.52 Å.", "At a charge of +1 and 0 a carrier has a wide orbital, which in so small a cell gains up to 0.10 eV too much by exchange with itself, so it may be bound that much less.", "The remaining notes are on the crystal's structure and ground state.", "The crystal lies 14 meV per atom above another structure of this formula, a measured one (COD 1540925) in space group Pnnm."], "on_the_method": {"known_error": "Only two deep acceptors' levels were checked, which were 0.06 and 0.13 eV deeper than measured."}}, "run_times": {"this_property": ["Our DFT code, r²SCAN single point, 2 runs (4 atoms): 6 s (100 k-points) and 9 s (432 k-points) on 4 vCPUs (AMD EPYC).", "Our DFT code, r²SCAN single point with band energies, 2 runs (4 atoms, 100 k-points): 6 s (bands at 3 k-points) and 9 s (bands at 82 k-points) on 4 vCPUs (AMD EPYC).", "Our DFT code, HSE06 single point with band energies (4 atoms, 196 k-points, bands at 1 k-point): 36 s on 16 vCPUs (AMD EPYC).", "Our DFT code, r²SCAN single point with band energies (4 atoms, 256 k-points, bands at 4 k-points): 6 s on 4 vCPUs (AMD EPYC).", "Our DFT code, r²SCAN DFPT Γ-point phonons, permittivity and Born charges with their ground state (4 atoms, 256 k-points, 1,372-point k-mesh for the density and further k-points of its own for the field's response): 35 s on 16 vCPUs (AMD EPYC).", "pydefect, finite-size charge corrections, 11 runs: 2 to 3 s each on 4 vCPUs, summing to 24 s.", "Its runs, timed or not, include those on the perfect crystal, and the semilocal search for the defect's structures."]}}